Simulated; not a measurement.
{"formula": "Cd2FeSbO6", "space_group": "R3", "property": "refractive index and optical absorption", "method": {"name": "r²SCAN+U by independent particles, moved to HSE06's gap, without excitons, local fields, phonons or spin–orbit coupling", "program": "dft", "known_error": "We have no test on magnets, and in our tests on 54 other crystals with direct gaps over 1.2 eV, it missed the refractive index measured below the gap by 3% on average."}, "notes": ["In a magnet one shift for all transitions is crude, and those within an ion's own shell, which colour many such crystals, are missing. If p, d or f levels of Sb form a band edge, spin–orbit coupling mixes them, which can brighten a weak or forbidden transition, though not one that parity forbids, and can shrink the spread between polarisations.", "The onsets share the error of HSE06's gap. In our tests on 44 magnetic insulators of 3d metals, HSE06 missed the measured gap, mostly an edge of absorption, by 0.7 eV on average, and was usually too wide.", "The remaining notes are on the crystal's structure and ground state.", "In our tests on oxides, the gap in r²SCAN with a U missed measured ones by 0.5 eV on average, and was about as often too wide as too narrow.", "r²SCAN+U can choose the wrong magnetic order, or give one to a crystal that really has none."], "caution": "Some of these results are doubtful; see the notes after them.", "values": {"refractive_index_at_long_wavelengths": 2.05, "electronic_permittivity": 4.21, "refractive_index_at_589_nm": 2.12, "refractive_index_at_589_nm_by_polarisation": {"across c": 2.14, "along c": 2.08}, "birefringence_at_long_wavelengths": 0.055, "birefringence_at_589_nm": 0.063, "abbe_number": 21, "onset_of_direct_absorption_at_1_per_μm_eV": 3.71, "onset_above_band_gap_eV": 0.85, "onset_of_direct_absorption_at_10_per_μm_eV": 4.06, "direct_absorption_at_589_nm_per_μm": 0, "efficiency_of_an_ideal_solar_cell_0.5_μm_thick_by_direct_absorption_percent": 0.8}, "structure": {"cell": {"a": 5.355, "c": 14.949}, "sites": [["Cd", "3a", 0, 0, 0], ["Cd", "3a", 0, 0, 0.2687], ["Fe", "3a", 0, 0, 0.4789], ["Sb", "3a", 0, 0, 0.7892], ["O", "9b", 0.0103, 0.623, 0.0563], ["O", "9b", 0.0544, 0.3557, 0.5394]], "relaxed_in": "r²SCAN+U (U = 2.5 eV on Fe)", "starting_structure": "a calculated one, made by putting other elements into a structure from the Materials Project or the Crystallography Open Database and relaxing it with the learned potential PET-OMat"}, "ground_state": {"method": "r²SCAN+U", "program": "dft", "energy_above_hull_meV_per_atom": 0, "magnetic_order": "antiferromagnetic"}, "notes_on_the_results": {"notes": ["Every transition is moved up by 1.00 eV, which makes the least direct gap 2.87 eV, as in HSE06. That is also its band gap.", "The transition across r²SCAN+U's least direct gap is forbidden or nearly so: its Kane energy 2|p|²/m is under 0.01 eV. The first transition at that point whose mean Kane energy is 1 eV or more lies 0.97 eV higher.", "Direct absorption that is under 1 per μm, but can still matter in a thick piece, begins at the least direct gap of 2.87 eV.", "Some polarisation reaches 1 per μm at 3.68 eV, and at 3.77 eV all of them do, a spread of 0.09 eV. By axis, it is first reached at 3.69 eV across c and 3.77 eV along c.", "Up to 10 eV, the mean ε₂, smoothed by 0.1 eV, has peaks of 4.2 at 5.4 eV, 3.4 at 7.0 eV and 2.9 at 7.8 eV.", "Sunlight (AM1.5G) offers 2.6 mA/cm² above the band gap of 2.87 eV, of which a film 500 nm thick on a mirror, with no reflection at its front, absorbs 0.4. With only the radiative loss of a perfect absorber with that gap, a film's efficiency would be 0.8%.", "The order of its spins splits polarisations that the given structure makes alike, so the spread of the onsets is unsure, and the birefringence may owe something to that order."]}, "run_times": {"this_property": ["HSE06 single point with band energies (20 atoms, 36 k-points, bands at 7 k-points, spin-polarised): 2.0 min on 16 vCPUs (Intel Xeon).", "r²SCAN+U single point with independent-particle optics (20 atoms, 200 k-points, 173 bands, k·p interpolation between the k-points, spin-polarised): 3.1 min on 16 vCPUs (AMD EPYC).", "r²SCAN+U single point with independent-particle optics (20 atoms, 200 k-points, 1 k-point for the optics, 38 empty bands, spin-polarised): 1.9 min on 16 vCPUs (AMD EPYC).", "Together these used 1.9 vCPU-hours."]}}